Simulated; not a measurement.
{"formula": "CeCrGe3", "space_group": "P6_3/mmc", "property": "electric field gradients and quadrupole couplings", "method": {"name": "r²SCAN", "program": "dft", "known_error": "In our tests on 74 crystals, none a known magnet or with a U, 83 quadrupole couplings lay typically 10% from the measured ones, but small ones can be far off, and in four salts with nearly degenerate d orbitals Fe's Mössbauer splittings were mostly 1.6 to 3 times too large."}, "notes": ["The gradients are for atoms at rest. Vzz is the tensor's principal value of largest size. A coupling is the size of eQVzz/h, for the isotope's tabulated quadrupole moment Q (Stone, IAEA, INDC(NDS)-0833, 2021).", "Spin–orbit coupling is left out, which can move the gradients at and beside Ce. In our tests it moved some heavy elements' by next to nothing, and Bi's in Bi₂Se₃ by over half.", "The remaining notes are on the crystal's structure and ground state.", "r²SCAN leaves the 4f electron of trivalent Ce at the Fermi level, which can make an insulator a metal. A partly filled 4f shell has several states in r²SCAN, and a calculation can end in one that is up to 0.1 eV per atom above the lowest.", "r²SCAN can give a metal moments that are too large, or that the real one lacks, and can choose the wrong order."], "caution": "Some of these results are doubtful; see the notes after them.", "values": {"sites": {"Ce": {"Vzz_1e21_V_per_m2": null}, "Cr": {"Vzz_1e21_V_per_m2": -1.0, "asymmetry": 0.0, "Vzz_axis": "along c", "isotope": "53Cr", "quadrupole_coupling_size_MHz": 3.64, "highest_NQR_line_MHz": 1.82}, "Ge": {"Vzz_1e21_V_per_m2": -2.7, "asymmetry": 0.15, "isotope": "73Ge", "quadrupole_coupling_size_MHz": 12.8, "highest_NQR_line_MHz": 2.13}}}, "structure": {"cell": {"a": 6.151, "c": 5.874}, "sites": [["Ce", "2c", "1/3", "2/3", 0.25], ["Cr", "2a", 0, 0, 0], ["Ge", "6h", 0.8047, 0.6094, 0.25]], "relaxed_in": "r²SCAN", "starting_structure": "a measured one from the Crystallography Open Database"}, "ground_state": {"method": "r²SCAN", "program": "dft", "energy_above_hull_meV_per_atom": 0, "magnetic_order": "antiferromagnetic"}, "notes_on_the_results": {"notes": ["In 10²¹ V/m², Vzz comes out as +17.5 (asymmetry 0.00) at Ce. That isn't given as a value, since the f shell may be partly filled, and this calculation can't be relied on for which of its orbitals are filled.", "By Löwdin's projections, Cr's d orbitals hold 5.15 electrons, and dxy + dx²−y² − (dxz + dyz)/2 − dz² is −0.02, with z along the axis of Vzz. These counts move charge from anions to cations, so they compare only between sites with like neighbours, and to about 0.03 electron. A positive imbalance makes Vzz more positive, but uneven p orbitals, which aren't counted, often outweigh it.", "At Ge, a coarser mesh of k-points may change the gradient by up to a quarter, or by 0.04 × 10²¹ V/m² where it is small.", "The gradients are those of the magnetic state, whose order, uneven filling of the orbitals or slight distortion can give a site a gradient or an asymmetry that the structure's symmetry forbids. Where it makes a site's atoms differ, the largest is given. Vzz runs from −1.00 to −0.76 at Cr, from +1.7 to +17.5 at Ce and from −2.70 to −1.83 at Ge. An NQR line leaves out the hyperfine field of that order, which would split it.", "The remaining notes are on the crystal's structure and ground state.", "In its magnetic order, a distortion shifts atoms by up to 0.03 Å, which is averaged out in the structure that is given."]}, "run_times": {"this_property": ["r²SCAN single point with electric field gradients, 2 runs (20 atoms, spin-polarised): 92 s (288 k-points) and 2.4 min (576 k-points) on 16 vCPUs (AMD EPYC).", "r²SCAN single point (20 atoms, 288 k-points, spin-polarised): 2.1 min on 16 vCPUs (AMD EPYC).", "Together these used 96 vCPU-minutes."]}}